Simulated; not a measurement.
{"formula": "Rb2Ca2US6", "space_group": "C2/m", "property": "band gap", "method": {"name": "HSE06, without phonons or spin–orbit coupling, but for the values that name the coupling", "program": "dft", "known_error": "In our three tests on gaps that end in an empty f level, HSE06 without spin–orbit coupling lay 0 to 1.1 eV above the measured optical gap."}, "notes": ["The change that spin–orbit coupling makes to the gap is from HSE06 made self-consistent with it.", "Coordinates of k are in the reciprocal axes of the conventional cell."], "values": {"band_gap_eV": 2.5, "gap_type": "direct", "valence_top_at": "zone-boundary point k = (0, 1, 0)", "conduction_bottom_at": "zone-boundary point k = (0, 1, 0)", "least_direct_gap_eV": 2.5, "band_gap_with_spin_orbit_eV": 2.3, "gap_type_with_spin_orbit": "indirect, but nearly direct", "least_direct_gap_with_spin_orbit_eV": 2.32}, "structure": {"cell": {"a": 6.992, "b": 11.95, "c": 8.062, "beta": 107.68}, "sites": [["Rb", "4g", 0, 0.1753, 0], ["Ca", "4h", 0, 0.3343, 0.5], ["U", "2c", 0, 0, 0.5], ["S", "4i", 0.2361, 0, 0.3111], ["S", "8j", 0.2188, 0.1529, 0.6895]], "relaxed_in": "r²SCAN+rVV10", "starting_structure": "a calculated one from the Alexandria database"}, "ground_state": {"method": "r²SCAN+rVV10", "program": "dft", "energy_above_hull_meV_per_atom": 45, "band_gap_eV": 1.31, "band_gap_with_spin_orbit_eV": 1.16, "magnetic_order": "none"}, "notes_on_the_results": {"notes": ["The conduction bands are as low at the zone-boundary point k = (0.5, 0.5, −0.5), to within 0.01 eV."]}, "run_times": {"this_property": ["HSE06 single point with band energies, 2 runs (11 atoms): 56 s (18 k-points, bands at 2 k-points) and 74 s (48 k-points, bands at 3 k-points) on 16 vCPUs.", "HSE06+SOC single point with band energies (11 atoms, 18 k-points, bands at 2 k-points): 6.4 min on 16 vCPUs (AMD EPYC).", "Together these used 2.3 vCPU-hours."]}}